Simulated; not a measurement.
{"formula": "V5WMo2", "space_group": "Pbam", "property": "electric field gradients and quadrupole couplings", "method": {"name": "r²SCAN", "program": "dft", "known_error": "In our tests on 74 crystals, 83 quadrupole couplings of various elements lay typically 10% from the measured ones, and within 25% four times in five, though small ones can be far off."}, "notes": ["The gradients are for atoms at rest. Vzz is the tensor's principal value of largest size. A coupling is the size of eQVzz/h, for the isotope's tabulated quadrupole moment Q (Stone, IAEA, INDC(NDS)-0833, 2021). A site's number counts its element's sites in the structure's order.", "Spin–orbit coupling is left out, which can move the gradients at and beside W. In our tests it moved some heavy elements' by next to nothing, and Bi's in Bi₂Se₃ by over half.", "We haven't compared a gradient at W with measurement, so the known error doesn't cover it."], "caution": "Some of these results are doubtful; see the notes after them.", "structure": {"cell": {"a": 5.105, "b": 10.096, "c": 4.413}, "sites": [["V", "2a", 0, 0, 0], ["V", "4g", 0.1484, 0.251, 0], ["V", "4h", 0.1666, 0.6152, 0.5], ["W", "2c", 0, 0.5, 0], ["Mo", "4h", 0.1663, 0.8709, 0.5]], "relaxed_in": "r²SCAN", "starting_structure": "a calculated one from the Alexandria database"}, "values": {"sites": {"V1": {"Vzz_1e21_V_per_m2": -0.79, "asymmetry": 0.53, "Vzz_axis": "towards a neighbouring W", "isotope": "51V", "quadrupole_coupling_size_MHz": 0.991, "highest_NQR_line_MHz": 0.206}, "V2": {"Vzz_1e21_V_per_m2": -0.71, "asymmetry": 0.33, "Vzz_axis": "towards a neighbouring W", "isotope": "51V", "quadrupole_coupling_size_MHz": 0.889, "highest_NQR_line_MHz": 0.188}, "V3": {"Vzz_1e21_V_per_m2": 1.84, "asymmetry": 0.65, "Vzz_axis": "at 30° to its shortest bond (to Mo)", "isotope": "51V", "quadrupole_coupling_size_MHz": 2.31, "highest_NQR_line_MHz": 0.473}, "W": {"Vzz_1e21_V_per_m2": 8.16, "asymmetry": 0.79}, "Mo": {"Vzz_1e21_V_per_m2": -5.95, "asymmetry": 0.74, "isotope": "95Mo", "quadrupole_coupling_size_MHz": 3.16, "highest_NQR_line_MHz": 0.873}}}, "ground_state": {"method": "r²SCAN", "program": "dft", "energy_above_hull_meV_per_atom": 81, "magnetic_order": "none"}, "notes_on_the_results": {"notes": ["At V1, a coarser mesh of k-points changes the gradient by 6%.", "By Löwdin's projections, V1's d orbitals hold 3.95 electrons, and dxy + dx²−y² − (dxz + dyz)/2 − dz² is −0.10, with z along the axis of Vzz; V2's d orbitals hold 3.93 electrons, and dxy + dx²−y² − (dxz + dyz)/2 − dz² is −0.01, with z along the axis of Vzz; V3's d orbitals hold 3.94 electrons, and dxy + dx²−y² − (dxz + dyz)/2 − dz² is +0.05, with z along the axis of Vzz. These counts move charge from anions to cations, so they compare only between sites with like neighbours, and to about 0.03 electron. A positive imbalance makes Vzz more positive, but uneven p orbitals, which aren't counted, often outweigh it.", "At W and Mo, a coarser mesh of k-points may change the gradient by up to a quarter, or by 0.04 × 10²¹ V/m² where it is small."]}, "run_times": {"this_property": ["r²SCAN single point with electric field gradients, 2 runs (16 atoms): 22 s (384 k-points) and 42 s (880 k-points) on 16 vCPUs (Intel Xeon).", "r²SCAN single point (16 atoms, 384 k-points): 37 s on 16 vCPUs (Intel Xeon).", "Together these used 27 vCPU-minutes."]}}